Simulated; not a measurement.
{"material": "RuGa on GaN(0001)", "family": "contacts to nitride semiconductors", "design": {"semiconductor": "GaN", "face": "(0001)", "contact": "RuGa"}, "name": "RuGa on GaN(0001)", "semiconductor": "GaN", "semiconductor_face": "(0001)", "contact": "RuGa", "contact_structure": "relaxed from COD 1523920", "contact_space_group": "Pm-3m", "spin": "none, so any magnetic order is left out", "terminating_element": null, "segregated_element": null, "method": "Periodic cells of alternating semiconductor and contact, each with two interfaces and its own orientation of the contact, which takes the strain. The learned potential PET-MAD chose each cell's endings and arrangement. Our DFT code then relaxed all but the semiconductor's middle in r²SCAN (PAW, 480 eV). A barrier joins r²SCAN's Fermi level to the bulk's HSE06 band edges through the electrostatic potential in that middle, with spin–orbit coupling in the valence edge. It is the named face's, and the interface energy is the mean of that face's and the opposite one's. The interface energy is against the bulk semiconductor and the strained contact, whose strain energy is the learned potential's, at the chemical potentials given, and against the pure element for any added atoms. A relaxation has settled once its forces are under 0.12 eV/Å and the next step promises under 0.03 eV, or once they are under 0.35 eV/Å and two steps have gained under 0.03 eV.", "check_against_measurements": {"summary": "This method failed its comparison with measurements on such contacts. Against published electron barriers of 13 contacts on GaN and AlN, it was 1.16 eV off (root mean square), though studies of n-type and p-type layers differ by more than that among themselves. Within one study, the difference between two contacts was 1.00 eV off, which is worse than the 0.42 eV of predicting none. AlGaN₂, BN, most compounds and interface energies are unchecked. That comparison came before the search was made to favour stoichiometric faces, and a rerun of most of its cases was still worse than predicting none. The calculated gaps of GaN and AlN are 3.15 and 5.61 eV, against a measured 3.43 (Liu et al., MRS Proceedings) and 6.02 (Physical Review B 82, 075208, 2010). So these values are this method's, and aren't known to be a real contact's.", "properties": {}}, "notes": ["with one cell, the barrier is that of the arrangement found, and another search could give a different one", "on this polar face the barrier is rough, as the potential's slope in the semiconductor's middle is followed in a straight line to the face", "every interface is clean and at 0 K; the search lets the outer 3 to 4 Å of each crystal mix, which for a reactive metal can take up most or all of the contact, as that may be only 11 Å thick", "the search is short and can miss the lowest arrangement, and the barriers have no image lowering or band bending", "the k-mesh is shifted to leave out the zone's centre, so states at a band's very edge aren't sampled; a negative barrier means that the Fermi level lies in the band, and its size is rough", "VASP supplied the band edges' small steps from the k-mesh to the true extrema, and the spin–orbit shift", "the search could add or remove outer atoms, so the element that meets the contact needn't be the one that usually ends this face"], "electron_barrier_eV": 1.06, "hole_barrier_eV": 2.09, "hse06_band_gap_eV": 3.15, "interface_energy_J_per_m2": 1.62, "values_are": "means over the cells", "cells_without_a_result": 0, "barrier_standard_error_eV": 0.27, "barrier_standard_error_is": "from the 0.27 eV by which such a contact's cells usually scatter", "chemical_potentials_against_the_elements_eV": {"Ga": -0.32, "N": -0.98, "Ru": -0.32}, "cells": [{"contact_face": "(111)", "contact_strains_percent": [-0.5, -0.5], "area_angstrom2": 61.6, "formula": "Ga102N62Ru27", "electron_barrier_eV": 1.06, "hole_barrier_eV": 2.09, "interface_energy_J_per_m2": 1.62, "rough_electron_barrier_at_the_opposite_face_eV": 0.7, "k_mesh": [4, 4, 1], "largest_force_eV_per_angstrom": 0.086, "relaxation_settled": true, "thickest_mixed_layer_angstrom": 0.0, "contact_atoms": 59, "contact_atoms_over_3.6_angstrom_from_the_semiconductors": 40, "structure_from_the_learned_potential": {"lattice_angstrom": [[-1.594, 8.284, 0.0], [-6.377, -5.523, 0.0], [2.055, -1.42, 39.146]], "species": ["Ru", "Ru", "Ru", "Ru", "Ga", "Ga", "Ga", "Ga", "Ru", "Ru", "Ru", "Ga", "Ga", "Ga", "Ga", "Ga", "Ga", "Ga", "Ga", "Ga", "Ga", "Ga", "N", "N", "N", "N", "N", "N", "N", "Ga", "Ga", "Ga", "Ga", "Ga", "Ga", "Ga", "N", "N", "N", "N", "N", "N", "N", "Ga", "Ga", "Ga", "Ga", "Ga", "Ga", "Ga", "N", "N", "N", "N", "N", "N", "N", "Ga", "Ga", "Ga", "Ga", "Ga", "Ga", "Ga", "N", "N", "N", "N", "N", "N", "N", "Ga", "Ga", "Ga", "Ga", "Ga", "Ga", "Ga", "N", "N", "N", "N", "N", "N", "N", "Ga", "Ga", "Ga", "Ga", "Ga", "Ga", "Ga", "N", "N", "N", "N", "N", "N", "N", "Ga", "Ga", "Ga", "Ga", "Ga", "Ga", "Ga", "N", "N", "N", "N", "N", "N", "N", "Ga", "Ga", "Ga", "Ga", "Ga", "Ga", "Ga", "N", "N", "N", "Ga", "N", "N", "N", "N", "Ga", "Ga", "Ga", "Ga", "Ga", "Ga", "Ga", "N", "N", "N", "N", "N", "N", "Ga", "Ga", "Ga", "Ga", "Ga", "Ga", "Ga", "Ga", "Ga", "Ga", "Ru", "Ru", "Ru", "Ru", "Ga", "Ga", "Ga", "Ga", "Ru", "Ru", "Ru", "Ru", "Ga", "Ga", "Ga", "Ga", "Ru", "Ru", "Ru", "Ru", "Ga", "Ga", "Ga", "Ga", "Ru", "Ru", "Ru", "Ru", "Ga", "Ga", "Ga", "Ga", "Ru", "Ru", "Ru", "Ru", "Ga", "Ga", "Ga", "Ga"], "cartesian_positions_angstrom": [[-3.59, -2.342, -16.659], [-4.541, 1.82, -16.651], [-0.517, 0.609, -16.637], [-1.252, 4.747, -16.639], [-3.594, 4.029, -16.015], [-5.991, -2.664, -15.935], [-2.88, -0.01, -15.927], [-6.915, 1.499, -15.887], [-6.325, 3.613, -14.44], [-2.689, 6.962, -14.413], [-4.989, -0.786, -14.404], [-3.199, -2.631, -14.285], [-4.479, 1.66, -14.272], [-1.262, 4.54, -14.282], [-0.971, 1.258, -14.281], [-2.999, -0.182, -12.825], [-5.144, -2.763, -12.736], [-7.679, 2.456, -12.629], [-2.075, 2.785, -12.641], [-2.996, 5.345, -12.528], [-4.696, 3.262, -12.517], [-6.191, 0.078, -12.521], [-3.153, -0.028, -10.832], [-4.829, -2.756, -10.785], [-7.938, 2.738, -10.732], [-1.631, 2.745, -10.712], [-4.8, 2.808, -10.637], [-3.155, 5.527, -10.619], [-6.353, 0.018, -10.634], [-6.403, -3.694, -10.094], [-3.21, 1.811, -10.074], [-1.573, -0.904, -10.065], [-4.738, -0.934, -10.08], [-4.802, 4.65, -10.016], [-1.579, 4.569, -10.009], [-6.361, 1.868, -9.988], [-6.377, -3.685, -8.143], [-3.195, 1.827, -8.128], [-1.588, -0.907, -8.124], [-4.766, -0.924, -8.138], [-4.789, 4.62, -8.092], [-1.583, 4.594, -8.085], [-6.375, 1.844, -8.072], [-1.596, 2.746, -7.46], [-3.181, 5.535, -7.455], [-6.362, -0.006, -7.45], [-4.773, 2.769, -7.45], [-4.795, -2.758, -7.454], [-3.184, -0.002, -7.454], [-0.002, 0.01, -7.448], [-4.787, -2.76, -5.516], [-6.371, -0.002, -5.512], [-3.188, -0.002, -5.515], [-4.777, 2.764, -5.511], [0.0, 0.003, -5.511], [-1.595, 2.756, -5.518], [-3.186, 5.526, -5.515], [-6.378, -3.68, -4.86], [-1.592, 4.6, -4.867], [-4.781, -0.921, -4.86], [-6.373, 1.842, -4.865], [-1.592, -0.919, -4.861], [-3.187, 1.84, -4.862], [-4.781, 4.606, -4.865], [-6.377, -3.682, -2.917], [-1.594, 4.602, -2.917], [-4.783, -0.92, -2.917], [-6.377, 1.841, -2.917], [-1.594, -0.92, -2.917], [-3.188, 1.841, -2.917], [-4.783, 4.602, -2.917], [-4.783, -2.761, -2.277], [-6.377, 0.0, -2.277], [-3.188, 0.0, -2.277], [-4.783, 2.761, -2.277], [0.0, 0.0, -2.277], [-1.594, 2.761, -2.277], [-3.188, 5.522, -2.277], [-4.783, -2.761, -0.32], [-6.377, 0.0, -0.32], [-3.188, 0.0, -0.32], [-4.783, 2.761, -0.32], [0.0, 0.0, -0.32], [-1.594, 2.761, -0.32], [-3.188, 5.522, -0.32], [-6.377, -3.682, 0.32], [-1.594, 4.602, 0.32], [-4.783, -0.92, 0.32], [-6.377, 1.841, 0.32], [-1.594, -0.92, 0.32], [-3.188, 1.841, 0.32], [-4.783, 4.602, 0.32], [-6.377, -3.682, 2.277], [-1.594, 4.602, 2.277], [-4.783, -0.92, 2.277], [-6.377, 1.841, 2.277], [-1.594, -0.92, 2.277], [-3.188, 1.841, 2.277], [-4.783, 4.602, 2.277], [-4.783, -2.761, 2.917], [-6.377, 0.0, 2.917], [-3.188, 0.0, 2.917], [-4.783, 2.761, 2.917], [0.0, 0.0, 2.917], [-1.594, 2.761, 2.917], [-3.188, 5.522, 2.917], [-4.776, -2.761, 4.883], [-6.366, 0.005, 4.886], [-3.193, -0.009, 4.883], [-4.794, 2.769, 4.886], [-0.003, -0.015, 4.886], [-1.596, 2.76, 4.91], [-3.194, 5.529, 4.883], [-6.35, -3.701, 5.461], [-1.593, 4.635, 5.462], [-4.781, -0.927, 5.524], [-6.377, 1.84, 5.525], [-1.602, -0.919, 5.524], [-3.219, 1.826, 5.461], [-4.779, 4.608, 5.524], [-6.374, -3.697, 7.46], [-3.205, 1.842, 7.461], [-1.588, 4.612, 7.462], [-1.596, 2.759, 7.716], [-4.777, -0.931, 7.49], [-4.783, 4.613, 7.49], [-1.609, -0.925, 7.492], [-6.38, 1.839, 7.501], [-0.025, -0.005, 8.116], [-4.778, 2.782, 8.114], [-6.364, -0.019, 8.117], [-3.176, 5.517, 8.136], [-3.196, 0.015, 8.136], [-4.798, -2.773, 8.136], [-6.38, 1.839, 10.505], [-4.788, 2.815, 10.068], [-0.049, -0.03, 10.071], [-6.334, -0.027, 10.072], [-4.851, -2.822, 10.076], [-3.215, 0.081, 10.076], [-3.114, 5.5, 10.076], [-1.719, -0.919, 10.757], [-4.728, 4.704, 10.761], [-4.73, -1.029, 10.764], [-1.52, 4.93, 11.135], [-3.519, 1.746, 11.134], [-6.142, -3.919, 11.139], [-1.607, 2.766, 12.728], [-2.342, 6.984, 12.999], [-4.898, 0.026, 12.997], [-5.563, 4.051, 12.999], [-3.204, -1.837, 13.295], [-3.95, 2.235, 13.576], [-6.354, -4.518, 13.584], [-7.274, -0.463, 13.581], [-6.392, 1.844, 14.561], [-5.563, -2.272, 14.526], [-3.241, 4.621, 14.528], [-2.404, 0.423, 14.526], [-1.61, 2.765, 15.333], [-2.413, 6.921, 15.437], [-4.806, -0.009, 15.437], [-5.579, 4.145, 15.438], [-3.204, -1.837, 16.26], [-6.401, -4.582, 16.29], [-3.982, 2.306, 16.289], [-7.2, -0.474, 16.289], [-6.391, 1.844, 17.162], [-3.204, 4.614, 17.156], [-5.592, -2.3, 17.15], [-2.411, 0.465, 17.15], [-5.594, 4.146, 18.06], [-2.405, 6.908, 18.062], [-4.801, 0.008, 18.058], [-1.608, 2.764, 18.008], [-7.193, -0.463, 18.904], [-3.995, 2.314, 18.905], [-6.389, -4.601, 18.902], [-3.206, -1.831, 18.9], [-6.397, 1.853, 19.797], [-3.198, 4.602, 19.778], [-5.595, -2.294, 19.769], [-2.407, 0.462, 19.766], [-1.595, 2.743, 20.656], [-4.807, 0.019, 20.662], [-2.419, 6.899, 20.688], [-5.59, 4.169, 20.683], [-7.178, -0.423, 21.515], [-4.022, 2.296, 21.517], [-6.396, -4.59, 21.517], [-3.191, -1.864, 21.504]]}, "structure_relaxed_in_r2scan": {"lattice_angstrom": [[-1.594, 8.284, 0.0], [-6.377, -5.523, 0.0], [2.085, -1.44, 38.98]], "species": ["Ru", "Ru", "Ru", "Ru", "Ga", "Ga", "Ga", "Ga", "Ru", "Ru", "Ru", "Ga", "Ga", "Ga", "Ga", "Ga", "Ga", "Ga", "Ga", "Ga", "Ga", "Ga", "N", "N", "N", "N", "N", "N", "N", "Ga", "Ga", "Ga", "Ga", "Ga", "Ga", "Ga", "N", "N", "N", "N", "N", "N", "N", "Ga", "Ga", "Ga", "Ga", "Ga", "Ga", "Ga", "N", "N", "N", "N", "N", "N", "N", "Ga", "Ga", "Ga", "Ga", "Ga", "Ga", "Ga", "N", "N", "N", "N", "N", "N", "N", "Ga", "Ga", "Ga", "Ga", "Ga", "Ga", "Ga", "N", "N", "N", "N", "N", "N", "N", "Ga", "Ga", "Ga", "Ga", "Ga", "Ga", "Ga", "N", "N", "N", "N", "N", "N", "N", "Ga", "Ga", "Ga", "Ga", "Ga", "Ga", "Ga", "N", "N", "N", "N", "N", "N", "N", "Ga", "Ga", "Ga", "Ga", "Ga", "Ga", "Ga", "N", "N", "N", "Ga", "N", "N", "N", "N", "Ga", "Ga", "Ga", "Ga", "Ga", "Ga", "Ga", "N", "N", "N", "N", "N", "N", "Ga", "Ga", "Ga", "Ga", "Ga", "Ga", "Ga", "Ga", "Ga", "Ga", "Ru", "Ru", "Ru", "Ru", "Ga", "Ga", "Ga", "Ga", "Ru", "Ru", "Ru", "Ru", "Ga", "Ga", "Ga", "Ga", "Ru", "Ru", "Ru", "Ru", "Ga", "Ga", "Ga", "Ga", "Ru", "Ru", "Ru", "Ru", "Ga", "Ga", "Ga", "Ga", "Ru", "Ru", "Ru", "Ru", "Ga", "Ga", "Ga", "Ga"], "cartesian_positions_angstrom": [[-3.648, -2.301, -16.687], [-4.575, 1.863, -16.63], [-0.564, 0.604, -16.606], [-1.282, 4.748, -16.608], [-3.629, 4.066, -15.987], [-6.054, -2.666, -15.895], [-2.937, 0.033, -15.87], [-6.963, 1.519, -15.842], [-6.361, 3.69, -14.456], [-2.806, 7.0, -14.422], [-5.021, -0.799, -14.368], [-3.253, -2.62, -14.293], [-4.586, 1.654, -14.236], [-1.274, 4.611, -14.232], [-0.963, 1.233, -14.197], [-3.048, -0.213, -12.819], [-5.214, -2.737, -12.725], [-7.6, 2.352, -12.657], [-2.102, 2.797, -12.648], [-3.021, 5.344, -12.525], [-4.687, 3.308, -12.534], [-6.234, 0.213, -12.486], [-3.165, -0.028, -10.805], [-4.834, -2.761, -10.765], [-7.945, 2.742, -10.727], [-1.636, 2.75, -10.707], [-4.81, 2.81, -10.628], [-3.155, 5.527, -10.6], [-6.343, -0.007, -10.575], [-6.41, -3.705, -10.103], [-3.221, 1.817, -10.082], [-1.57, -0.899, -10.076], [-4.744, -0.944, -10.07], [-4.806, 4.646, -10.022], [-1.575, 4.571, -10.004], [-6.375, 1.861, -9.998], [-6.382, -3.684, -8.13], [-3.2, 1.826, -8.118], [-1.59, -0.908, -8.112], [-4.763, -0.929, -8.11], [-4.791, 4.621, -8.081], [-1.589, 4.591, -8.065], [-6.378, 1.844, -8.062], [-1.601, 2.743, -7.465], [-3.185, 5.535, -7.461], [-6.362, -0.008, -7.458], [-4.778, 2.767, -7.458], [-4.798, -2.761, -7.455], [-3.184, -0.005, -7.456], [-0.004, 0.008, -7.454], [-4.789, -2.763, -5.506], [-6.372, -0.003, -5.506], [-3.188, -0.001, -5.506], [-4.778, 2.764, -5.507], [-0.001, 0.002, -5.505], [-1.597, 2.755, -5.511], [-3.187, 5.526, -5.508], [-6.38, -3.682, -4.864], [-1.593, 4.6, -4.873], [-4.782, -0.922, -4.866], [-6.375, 1.841, -4.871], [-1.593, -0.92, -4.866], [-3.189, 1.84, -4.866], [-4.782, 4.605, -4.87], [-6.377, -3.682, -2.917], [-1.594, 4.602, -2.917], [-4.783, -0.92, -2.917], [-6.377, 1.841, -2.917], [-1.594, -0.92, -2.917], [-3.188, 1.841, -2.917], [-4.783, 4.602, -2.917], [-4.783, -2.761, -2.277], [-6.377, 0.0, -2.277], [-3.188, 0.0, -2.277], [-4.783, 2.761, -2.277], [0.0, 0.0, -2.277], [-1.594, 2.761, -2.277], [-3.188, 5.522, -2.277], [-4.783, -2.761, -0.32], [-6.377, 0.0, -0.32], [-3.188, 0.0, -0.32], [-4.783, 2.761, -0.32], [0.0, 0.0, -0.32], [-1.594, 2.761, -0.32], [-3.188, 5.522, -0.32], [-6.377, -3.682, 0.32], [-1.594, 4.602, 0.32], [-4.783, -0.92, 0.32], [-6.377, 1.841, 0.32], [-1.594, -0.92, 0.32], [-3.188, 1.841, 0.32], [-4.783, 4.602, 0.32], [-6.377, -3.682, 2.277], [-1.594, 4.602, 2.277], [-4.783, -0.92, 2.277], [-6.377, 1.841, 2.277], [-1.594, -0.92, 2.277], [-3.188, 1.841, 2.277], [-4.783, 4.602, 2.277], [-4.783, -2.761, 2.917], [-6.377, 0.0, 2.917], [-3.188, 0.0, 2.917], [-4.783, 2.761, 2.917], [0.0, 0.0, 2.917], [-1.594, 2.761, 2.917], [-3.188, 5.522, 2.917], [-4.785, -2.762, 4.869], [-6.374, -0.002, 4.871], [-3.188, 0.005, 4.87], [-4.781, 2.764, 4.871], [-0.001, -0.001, 4.871], [-1.593, 2.762, 4.86], [-3.184, 5.521, 4.87], [-6.386, -3.677, 5.504], [-1.59, 4.592, 5.509], [-4.777, -0.922, 5.509], [-6.375, 1.841, 5.505], [-1.598, -0.923, 5.508], [-3.179, 1.85, 5.508], [-4.782, 4.608, 5.508], [-6.395, -3.676, 7.454], [-3.172, 1.859, 7.461], [-1.586, 4.583, 7.462], [-1.589, 2.761, 8.214], [-4.772, -0.924, 7.459], [-4.781, 4.616, 7.458], [-1.603, -0.925, 7.458], [-6.373, 1.842, 7.46], [-0.017, 0.011, 8.067], [-4.761, 2.777, 8.075], [-6.374, -0.02, 8.077], [-3.164, 5.511, 8.104], [-3.188, 0.028, 8.101], [-4.804, -2.773, 8.1], [-6.377, 1.85, 10.464], [-4.792, 2.82, 10.023], [-0.036, -0.029, 10.013], [-6.328, -0.01, 10.029], [-4.83, -2.804, 10.039], [-3.208, 0.059, 10.042], [-3.128, 5.51, 10.046], [-1.686, -0.912, 10.699], [-4.738, 4.699, 10.72], [-4.73, -1.007, 10.71], [-1.514, 4.85, 11.023], [-3.454, 1.784, 11.02], [-6.232, -3.859, 10.996], [-1.618, 2.751, 12.633], [-2.339, 6.928, 12.915], [-4.915, 0.038, 12.922], [-5.622, 4.013, 12.909], [-3.233, -1.87, 13.289], [-3.943, 2.234, 13.532], [-6.411, -4.541, 13.522], [-7.29, -0.518, 13.544], [-6.404, 1.818, 14.43], [-5.587, -2.298, 14.452], [-3.268, 4.607, 14.449], [-2.433, 0.39, 14.464], [-1.645, 2.739, 15.241], [-2.416, 6.906, 15.347], [-4.825, -0.019, 15.36], [-5.61, 4.132, 15.345], [-3.215, -1.843, 16.147], [-6.423, -4.582, 16.194], [-3.998, 2.294, 16.205], [-7.22, -0.5, 16.203], [-6.409, 1.842, 17.043], [-3.231, 4.621, 17.064], [-5.585, -2.299, 17.067], [-2.42, 0.454, 17.076], [-5.615, 4.117, 17.955], [-2.412, 6.896, 17.96], [-4.825, 0.014, 17.958], [-1.619, 2.763, 17.878], [-7.218, -0.47, 18.803], [-4.006, 2.3, 18.814], [-6.416, -4.632, 18.792], [-3.223, -1.856, 18.751], [-6.416, 1.852, 19.677], [-3.21, 4.601, 19.659], [-5.602, -2.3, 19.663], [-2.432, 0.441, 19.669], [-1.593, 2.734, 20.5], [-4.832, 0.016, 20.543], [-2.438, 6.91, 20.587], [-5.606, 4.171, 20.566], [-7.187, -0.43, 21.407], [-4.035, 2.289, 21.412], [-6.4, -4.583, 21.416], [-3.218, -1.846, 21.376]]}}], "notes_on_the_results": {"known_limit": "This design's search didn't favour stoichiometric faces.", "notes": ["the chemical potentials given are in the middle of the range that the two crystals allow; the search could add or remove atoms at those, as if from a reservoir, and the interface energy includes what that gained; had the two crystals been their only source, with pure elements left over, the same cells would give about 2.2 J/m², or less if those elements reacted in turn"]}, "run_times": ["structure search with the learned potential PET-MAD (191 atoms): 951 s on 16 vCPUs (AMD EPYC).", "r²SCAN relaxation in our DFT code (191 atoms): 637 s on 16 vCPUs (AMD EPYC).", "r²SCAN single point in our DFT code (191 atoms): 1,921 s on 16 vCPUs (AMD EPYC)."]}